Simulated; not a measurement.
{"formula": "Ba2ZnWO6", "space_group": "Fm-3m", "property": "relaxed structure and ground state", "method": {"name": "PBE", "program": "dft", "in_general": "The crystal is relaxed with density functional theory in a plane-wave PAW code, using PBE, a GGA functional, with spin. DFT starts from a learned potential's guess (PET-MAD or PET-OMat) where that lies near the starting structure, and from the starting structure too where the guess goes far. A few collinear magnetic orders are tried wherever a moment survives, and the relaxation keeps the starting symmetry unless such an order lowers it. All this is at 0 K, for perfectly ordered crystals, without zero-point energy, spin–orbit coupling, a Hubbard U or long-range dispersion forces."}, "values": {"volume_Å3_per_atom": 13.77, "density_g_per_cm3": 7.47, "formation_energy_eV_per_atom": -2.44, "band_gap_eV": 3.07, "least_direct_gap_eV": 3.11, "magnetic_order": "none"}, "structure": {"cell": {"a": 8.198}, "sites": [["Ba", "8c", 0.25, 0.25, 0.25], ["Zn", "4a", 0, 0, 0], ["W", "4b", 0.5, 0.5, 0.5], ["O", "24e", 0.2632, 0, 0]], "relaxed_in": "PBE", "starting_structure": "a calculated one from the Materials Project", "before_relaxation": {"space_group": "Fm-3m", "cell": {"a": 8.261}, "sites": [["Ba", "8c", 0.25, 0.25, 0.25], ["Zn", "4a", 0, 0, 0], ["W", "4b", 0.5, 0.5, 0.5], ["O", "24e", 0.2623, 0, 0]]}}, "notes_on_the_results": {"notes": ["Relaxed Ba₂ZnWO₆: space group Fm-3m, 10 atoms in the primitive cell, 13.77 Å³ per atom, 7.47 g/cm³", "Neighbours: Ba has 12 O at 2.90 Å [BaO₁₂ cuboctahedron]. Zn has 6 O at 2.16 Å [ZnO₆ octahedron]. W has 6 O at 1.94 Å [WO₆ octahedron]. O has 1 W at 1.94 Å, 1 Zn at 2.16 Å (W–O–Zn 180°) and 4 Ba at 2.90 Å. The shortest Ba–Zn distance is 3.55 Å and Ba–W 3.55 Å.", "Formation energy: −2.440 eV per atom, from bcc Ba (space group Im-3m), hcp Zn (space group P6_3/mmc), bcc W (space group Im-3m) and O₂ molecules.", "Magnetism: no moments survive from a start with parallel spins.", "Band gap (PBE): 3.07 eV, indirect, from Γ to X. The least direct gap is 3.11 eV, at X."]}, "run_times": {"this_calculation": ["PBE single point, 2 runs (10 atoms): 4 s (4×4×4 k-mesh, spin-polarised) and 5 s (7×7×7 k-mesh) on 4 vCPUs.", "PBE relaxation (10 atoms, 4×4×4 k-mesh, 5 steps): 7 s on 4 vCPUs (Intel Xeon).", "PBE single point with band energies, 3 runs (10 atoms, 4×4×4 k-mesh): from 3 s (bands at 6 k-points) to 6 s (bands at 33 k-points) on 4 vCPUs (Intel Xeon), summing to 13 s.", "Together these used 1.9 vCPU-minutes."]}}